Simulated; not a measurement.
{"formula": "TiAu3Al2", "space_group": "P6_3/mmc", "property": "Mössbauer parameters", "of": {"nucleus": "197Au"}, "method": {"name": "r²SCAN", "program": "dft", "known_error": "Those of linear gold(I) were 11 to 38% too small, and those of square-planar gold(III) up to 1.9 mm/s off, most of all where the measured one is near zero. These runs use the DFT code's usual PAW data, as the ground state did."}, "notes": ["The hyperfine field rests on the calculated magnetic order, leaves out its orbital and dipolar parts, which can be as large, and isn't given as a value. It has hardly been tested at this nucleus, and may be several times off.", "Spin–orbit coupling is left out, which can move the gradients at and beside Au. In our tests it moved some heavy elements' by next to nothing, and Bi's in Bi₂Se₃ by over half.", "The gradients are those of the magnetic state, whose order, uneven filling of the orbitals or slight distortion can give a site a gradient or an asymmetry that the structure's symmetry forbids.", "The line was fitted to shifts from −1.47 to +2.45 mm/s, so one outside that range may be further off.", "The remaining notes are on the crystal's structure and ground state.", "r²SCAN can give a metal moments that are too large, or that the real one lacks, and can choose the wrong order."], "values": {"sites": {"Au1": {"isomer_shift_mm_per_s": null, "quadrupole_splitting_mm_per_s": -1.4, "Vzz_1e21_V_per_m2": -13.1, "asymmetry": 0.09, "Vzz_axis": "along c (towards a neighbouring Ti)", "contact_hyperfine_field_T": null}, "Au2": {"isomer_shift_mm_per_s": null, "quadrupole_splitting_mm_per_s": 0.67, "Vzz_1e21_V_per_m2": 6.27, "asymmetry": 0.05, "Vzz_axis": "along c (along its bonds to Al and Au)", "contact_hyperfine_field_T": null}}}, "structure": {"cell": {"a": 4.391, "c": 12.014}, "sites": [["Ti", "2b", 0, 0, 0.25], ["Au", "2a", 0, 0, 0], ["Au", "4f", "1/3", "2/3", 0.1339], ["Al", "4f", "1/3", "2/3", 0.5997]], "relaxed_in": "r²SCAN", "starting_structure": "a calculated one from the Alexandria database"}, "ground_state": {"method": "r²SCAN", "program": "dft", "energy_above_hull_meV_per_atom": 88, "magnetic_order": "antiferromagnetic"}, "notes_on_the_results": {"notes": ["The parameters are for atoms at rest. Velocities are for the γ ray of 77.3 keV. The splitting has the sign of eQVzz, for the ground level's tabulated quadrupole moment Q of +547 mb (Stone, IAEA, INDC(NDS)-0833, 2021). A site's number counts its element's sites in the structure's order.", "At Au1 the isomer shift comes out as +1.16 mm/s.", "At Au1 the calculation gives a contact hyperfine field of zero.", "At Au2 the isomer shift comes out as +4.10 mm/s.", "At Au2 the calculation gives a contact hyperfine field of size 3.8 T.", "By Löwdin's projections in the DFT code, Au1's d orbitals hold 9.62 electrons, and dxy + dx²−y² − (dxz + dyz)/2 − dz² is 0.00, with z along the axis of Vzz; Au2's d orbitals hold 9.59 electrons, and dxy + dx²−y² − (dxz + dyz)/2 − dz² is −0.03, with z along the axis of Vzz. These counts move charge from anions to cations, so they compare only between sites with like neighbours, and to about 0.03 electron. A positive imbalance makes Vzz more positive, but uneven p orbitals, which aren't counted, often outweigh it.", "The isomer shift is against a source in Pt, from the density at the nucleus by a straight line that is fitted to the measured shifts of 12 sites. It misses those by nearly a fifth of their range, so the shift isn't given as a value."]}, "run_times": {"this_property": ["r²SCAN single point with electric field gradients (24 atoms, 504 k-points, spin-polarised): 6.1 min on 16 vCPUs (Intel Xeon).", "r²SCAN single point with electric field gradients on a coarser k-mesh as a check (24 atoms, 240 k-points, spin-polarised): 7.3 min on 16 vCPUs (Intel Xeon).", "r²SCAN single point (24 atoms, 360 k-points, spin-polarised): 1.9 min on 16 vCPUs (AMD EPYC).", "Together these used 4.1 vCPU-hours."]}}